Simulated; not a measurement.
{"formula": "MgMoO4", "space_group": "P2/c", "property": "the electronic and static permittivities, Born charges and optical vibrations at Γ", "method": {"name": "the dielectric response, starting from the crystal as relaxed in r²SCANh", "program": "our DFT code", "run_in": "r²SCANh", "as_run": ["Our DFT code calculated the response to a field and the vibrations at Γ by perturbation theory in r²SCANh, for the relaxed crystal. The force constants come from a coarser k-mesh than usual, and are corrected by the change that r²SCAN shows between the two."], "by_quantity": ["birefringence: r²SCANh, of the electrons alone, at long wavelengths; in size", "refractive index: r²SCANh, of the electrons alone, at long wavelengths"], "in_general": "Perturbation theory gives the electronic permittivity and, except in most magnets, the Born charges. Where it can't take the ground state's functional, another stands in. Harmonic vibrations give the ions' part. Against measurements, r²SCAN's electronic permittivity was typically 5% off (HSE06's 2%), at worst 31% high or 66% low, and the top frequency 3%. Across 120 crystals, r²SCAN's static permittivity was typically 4% off below 20, and 21% above. Our DFT code gives the electrons' response and force constants. A repeat uses VASP. Our own scripts take slopes where runs give only forces or Berry phases, impose symmetry and sum rules, find the modes, and apply Gonze and Lee's formulas.", "caveats": ["This is the dense wolframite form. The usual form is in C2/m, and is calculated apart."]}, "notes": ["Our DFT code calculated the response to a field and the vibrations at Γ by perturbation theory in r²SCANh, for the relaxed crystal. The force constants come from a coarser k-mesh than usual, and are corrected by the change that r²SCAN shows between the two."], "structure": {"cell": {"a": 4.679, "b": 5.682, "c": 4.869, "beta": 89.98}, "sites": [["Mg", "2e", 0, 0.1775, 0.25], ["Mo", "2f", 0.5, 0.6897, 0.25], ["O", "4g", 0.2445, 0.1219, 0.5977], ["O", "4g", 0.2839, 0.3932, 0.0585]], "relaxed_in": "r²SCANh", "starting_structure": "a calculated one from the Materials Cloud three-dimensional crystals database, as copied in the data set Massive Atomic Diversity"}, "values": {"electronic_permittivity": 4.27, "static_permittivity": 14.2, "refractive_index": 2.067, "birefringence": 0.238, "lowest_optical_vibration_at_Γ_in_cm⁻¹": 111, "highest_vibration_at_Γ_without_the_longitudinal_shift_in_cm⁻¹": 924, "highest_vibration_at_Γ_with_the_longitudinal_shift_in_cm⁻¹": 947}, "notes_on_the_results": {"notes": ["Electronic permittivity ε∞, with the ions held: 4.09 along b, and from 3.87 to 4.86 in the plane of a and c, with a mean of 4.27. Well below the gap and above the vibrations, the mean gives a refractive index of 2.067, and the birefringence is 0.238.", "Born charges in e, as means over directions: Mg +2.68 (principal values +2.39, +2.45 and +3.20), Mo +5.68 (principal values +4.39, +5.38 and +7.27), O1 −2.01 (principal values −3.81, −1.24 and −0.99), O2 −2.17 (principal values −3.76, −1.79 and −0.96).", "Static permittivity, with the ions free and the cell held: 11.1 along b, and from 12.2 to 19.3 in the plane of a and c, with a mean of 14.2. Of the 9.90 that the ions add to the mean, 2.88 comes from the vibration at 248 cm⁻¹ (kinetic energy 78% O and 19% Mo), 1.20 from that at 591 cm⁻¹ (82% O and 18% Mo) and 0.91 from that at 365 cm⁻¹ (63% Mg and 31% O). The lowest vibration that adds 0.1 or more is at 186 cm⁻¹ (75% O and 22% Mg), and adds 0.90. The polar vibrations' mean frequency, weighted by what each adds and taken over inverse squares, is 292 cm⁻¹.", "Optical vibrations at Γ, without the longitudinal shift, run from 111 to 924 cm⁻¹, and number 33. The lowest one's kinetic energy is 78% Mo and 16% O, and the highest one's 92% O. With the field that a long polar wave brings, the highest frequency in any direction is 947 cm⁻¹, and that vibration's kinetic energy is 79% O and 19% Mo."]}, "run_times": {"this_calculation": ["Our DFT code, r²SCANh DFPT Γ-point phonons with their ground state (12 atoms, 36 k-points): 5.7 min on 16 vCPUs (AMD EPYC).", "Our DFT code, r²SCAN DFPT Γ-point phonons with their ground state, 2 runs (12 atoms): 8 s (72 k-points) and 15 s (36 k-points) on 16 vCPUs (AMD EPYC).", "Our DFT code, r²SCANh single point (12 atoms, 3×3×3 k-mesh): 14 s on 16 vCPUs (Intel Xeon).", "Our DFT code, r²SCANh DFPT permittivity and Born charges with their ground state, 2 runs (12 atoms): 99 s (3×3×3 k-mesh) and 3.0 min (72 k-points) on 16 vCPUs.", "Together these used 2.9 vCPU-hours."]}}